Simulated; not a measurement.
{"material": "amorphous SiO₂/largely crystalline HfO₂ with an oxide layer of 50% In and 50% Zr", "family": "dipole layers between amorphous silica and largely crystalline hafnia", "design": {"dopant": "Zr", "codopant": "In", "share": 50}, "added_cations_1e14_per_cm2": {"In": 3.63, "Zr": 3.63}, "method": "Learned potentials made this structure. NEP89 quenched the two films, and PET-MAD relaxed them, and then, with every mass set to 25 u, melted the middle of the stack at 5000 K, held it at 3200 K for 4.5 ps, cooled it to 1400 K in 9 ps and then to 100 K, and relaxed it. r²SCAN at 500 eV (PAW, Γ point, dipole correction) then relaxed it for up to 12 steps, towards 0.12 eV/Å. Atoms tagged 0 stayed where the potentials put them, and those tagged 2 moved as one body. The undoped stacks' and crystalline oxides' values were calculated beforehand in the DFT code, with the same PAW files. A threshold shift is the vacuum step of a blank, which is the same stack with a layer of HfO₂, less this stack's.", "check_against_measurements": "This method missed its check: for six elements, differences between mean shifts were 0.32 V off, where 0.25 was allowed and predicting no change gives 0.44. That supports a large change's direction, and not its size. The other quantities are unchecked. No measured shift was compared for In. No measured shift was compared for Zr.", "limits": "There is no silicon channel, gate metal or fixed charge, and the layer was put at the interface by hand. The potentials have no explicit long-range electrostatics. PET-MAD's energies favour large dipoles more than r²SCAN's do, so it probably exaggerates differences between layers. The slab's free faces can set its gap. The melt's height is fixed by an assumed volume for each oxide, which the added thickness mostly repeats.", "note": "This is one small glass. Its step scatters from glass to glass by 0.6 to 1.2 V, depending on the layer, so only the mean of many is a prediction. A state's shares are as the DFT code divides it among the atoms, and another division would give other shares.", "zero_of_the_shifts": "The blank only adds HfO₂ to HfO₂, which should shift nothing, yet its vacuum step lies 0.26 ± 0.05 V from that of the stack with no layer, for an unknown cause. So the zero of these shifts is unsure by about that much, and those from the blank were mostly more negative than the measured ones. This layer's mean shift is negative from the blank and positive from the stack with no layer, so the calculation doesn't show which way it moves a threshold.", "threshold_shift_of_all_cells_V": {"mean": -0.121, "standard_error": 0.066, "cells": 128, "mean_from_the_stack_with_no_layer": 0.144}, "r2SCAN": {"vacuum_step_hafnia_less_silica_eV": -1.48, "slab_gap_eV": 3.998, "highest_filled_state_shares": {"O": 0.95, "Si": 0.0, "Hf": 0.05, "Zr": 0.0, "In": 0.0}, "lowest_empty_state_shares": {"O": 0.54, "Si": 0.03, "Hf": 0.12, "Zr": 0.06, "In": 0.24}, "threshold_shift_V": 0.203, "largest_force_left_eV_per_angstrom": 0.097, "dopants": {"In": {"effective_coordination_number": 5.0, "oxygen_bond_angstrom": 2.148, "share_of_its_oxygens_on_Si": 0.67, "share_of_its_oxygens_on_Hf": 0.39}, "Zr": {"effective_coordination_number": 4.62, "oxygen_bond_angstrom": 2.042, "share_of_its_oxygens_on_Si": 0.6, "share_of_its_oxygens_on_Hf": 0.45}}, "Si_O_Si_bridges": 38, "oxygens_on_one_Si": 21, "O_O_bonds": 0}, "structure_from_the_learned_potentials": {"cell_angstrom": [10.5, 10.5, 29.0], "elements": "O O O O O O Si O Si Si Si O O O O O Si Si Si O O O O O O Si Si Si O O O Si O O O O Si O O O O Si O O O O Si Si O O Si Si O O Si O O O O O Si Si Si Si O O O Si O O O Si O O Hf O O Hf Hf Hf O O O Hf O O O O Hf O O O Hf O O Hf O O O O Hf O Hf O O Hf O O O O O O Hf Hf Hf O Hf Hf O O O Hf Hf O Hf O O O Hf O Hf O O O O O O O O Hf Hf O O Hf Zr In O O O Zr Zr O O O O In O In O O O In Zr O O O", "tags": "0100011001001011101011011001110111101000011011110111000011000001101010102222111211211221221221212221112212222111221111111222111212112121212222111111111111111111111111", "positions_angstrom": [[2.609, 7.785, 8.206], [7.643, 6.12, 12.255], [5.663, 5.964, 8.423], [4.306, 8.141, 6.258], [8.296, 1.01, 6.094], [10.03, 6.804, 15.335], [7.261, 1.777, 13.375], [8.242, 5.737, 7.418], [5.286, 4.387, 8.357], [0.854, 4.199, 12.226], [10.488, 8.053, 6.372], [6.395, 3.799, 7.347], [4.02, 2.689, 11.952], [2.153, 3.563, 5.638], [5.353, 3.689, 9.809], [1.606, 9.947, 8.793], [3.734, 3.987, 12.897], [8.825, 5.439, 5.931], [1.308, 8.348, 8.904], [3.838, 4.085, 7.695], [0.577, 4.244, 10.594], [8.996, 8.278, 11.579], [0.274, 1.742, 5.928], [6.696, 2.409, 11.671], [1.576, 0.475, 14.31], [6.728, 1.001, 6.424], [0.624, 3.317, 6.172], [2.089, 9.638, 13.504], [7.685, 6.979, 9.721], [10.464, 5.344, 13.025], [6.477, 1.127, 8.052], [5.812, 0.188, 9.191], [4.939, 5.006, 12.623], [7.098, 10.242, 10.045], [5.528, 5.566, 15.196], [6.797, 8.0, 7.442], [0.21, 3.286, 9.308], [1.538, 8.068, 5.854], [9.853, 0.628, 8.122], [2.889, 5.972, 6.182], [6.051, 10.086, 6.001], [10.414, 8.938, 11.325], [1.152, 1.945, 9.552], [4.785, 4.361, 5.278], [3.443, 9.792, 12.644], [9.161, 2.874, 9.47], [5.221, 2.497, 10.904], [0.522, 0.52, 9.235], [9.567, 6.902, 5.634], [0.27, 4.217, 15.485], [5.463, 7.065, 15.84], [7.631, 7.416, 11.285], [9.976, 4.324, 5.602], [4.895, 9.647, 8.322], [7.15, 6.618, 8.235], [6.222, 2.207, 5.441], [10.194, 10.389, 10.522], [0.934, 8.031, 10.441], [7.487, 4.775, 5.169], [0.604, 3.731, 7.726], [3.409, 4.463, 6.161], [5.507, 8.925, 7.004], [6.265, 3.812, 5.727], [9.997, 5.37, 14.58], [0.665, 9.338, 12.695], [0.049, 7.833, 8.023], [3.667, 2.158, 16.887], [2.859, 7.511, 6.622], [2.38, 4.716, 12.442], [9.984, 9.557, 6.023], [6.242, 0.502, 13.499], [9.77, 0.587, 6.515], [8.808, 3.632, 21.817], [1.815, 8.884, 21.824], [7.058, 10.297, 22.303], [3.558, 1.238, 23.831], [3.553, 2.384, 19.91], [3.636, 0.946, 18.505], [1.822, 3.444, 19.724], [5.31, 2.384, 23.405], [9.218, 4.66, 17.798], [2.236, 9.958, 18.003], [3.563, 8.929, 23.782], [10.47, 0.527, 17.884], [6.852, 7.468, 19.482], [1.811, 6.162, 22.015], [7.061, 6.488, 23.827], [0.244, 4.734, 20.182], [7.06, 5.047, 22.301], [1.81, 3.634, 21.82], [6.252, 1.281, 16.324], [5.313, 3.63, 21.818], [3.559, 10.296, 22.306], [8.358, 1.984, 14.721], [8.81, 8.881, 21.821], [7.357, 5.564, 18.128], [0.061, 6.488, 23.829], [5.308, 0.91, 22.017], [7.06, 1.239, 23.827], [1.874, 4.743, 18.133], [9.003, 3.192, 16.281], [8.72, 9.516, 14.76], [8.809, 2.385, 23.402], [3.561, 3.679, 23.777], [3.655, 7.575, 19.652], [1.812, 7.633, 23.407], [1.81, 0.911, 22.016], [0.059, 1.239, 23.829], [3.562, 6.486, 23.827], [0.708, 2.789, 13.021], [8.778, 1.722, 17.854], [5.794, 1.988, 18.917], [0.06, 10.298, 22.305], [3.56, 5.047, 22.301], [8.71, 8.523, 19.67], [6.897, 7.152, 16.66], [5.258, 3.68, 19.749], [3.444, 6.043, 18.376], [3.586, 3.424, 14.468], [3.502, 10.07, 20.222], [1.301, 1.805, 18.744], [5.311, 7.634, 23.403], [1.81, 2.384, 23.405], [0.059, 8.93, 23.78], [5.352, 8.778, 19.752], [7.089, 10.03, 20.123], [6.973, 4.763, 19.982], [8.81, 0.908, 22.015], [1.778, 8.729, 19.699], [5.308, 8.882, 21.818], [6.995, 0.662, 18.042], [8.958, 7.059, 18.172], [5.311, 6.159, 22.012], [0.024, 10.01, 19.824], [7.057, 8.93, 23.777], [6.322, 3.062, 14.061], [7.06, 3.681, 23.779], [0.136, 9.311, 16.721], [0.057, 3.681, 23.776], [0.06, 5.049, 22.302], [8.811, 7.634, 23.406], [8.811, 6.16, 22.015], [8.456, 9.629, 17.928], [0.129, 5.927, 18.618], [6.66, 5.063, 13.594], [1.712, 2.599, 14.948], [7.052, 3.853, 16.868], [3.523, 4.882, 20.158], [0.09, 7.49, 20.01], [5.359, 2.979, 16.005], [5.358, 9.335, 13.081], [5.128, 4.943, 18.075], [2.371, 8.405, 14.502], [5.467, 8.196, 14.689], [0.151, 1.701, 16.124], [9.907, 0.611, 14.124], [1.679, 7.275, 18.044], [8.297, 1.345, 10.48], [8.466, 4.782, 14.743], [4.87, 1.102, 10.145], [6.32, 8.265, 11.75], [2.111, 8.552, 16.431], [8.919, 8.295, 16.182], [8.61, 1.161, 12.519], [5.187, 10.006, 18.164], [4.116, 7.225, 16.778]]}, "structure_after_r2SCAN": {"cell_angstrom": [10.5, 10.5, 29.0], "elements": "O O O O O O Si O Si Si Si O O O O O Si Si Si O O O O O O Si Si Si O O O Si O O O O Si O O O O Si O O O O Si Si O O Si Si O O Si O O O O O Si Si Si Si O O O Si O O O Si O O Hf O O Hf Hf Hf O O O Hf O O O O Hf O O O Hf O O Hf O O O O Hf O Hf O O Hf O O O O O O Hf Hf Hf O Hf Hf O O O Hf Hf O Hf O O O Hf O Hf O O O O O O O O Hf Hf O O Hf Zr In O O O Zr Zr O O O O In O In O O O In Zr O O O", "tags": "0100011001001011101011011001110111101000011011110111000011000001101010102222111211211221221221212221112212222111221111111222111212112121212222111111111111111111111111", "positions_angstrom": [[2.609, 7.785, 8.206], [7.728, 6.112, 12.151], [5.663, 5.964, 8.423], [4.306, 8.141, 6.258], [8.296, 1.01, 6.094], [10.003, 6.921, 15.219], [7.228, 1.861, 13.274], [8.242, 5.737, 7.418], [5.286, 4.387, 8.357], [0.839, 4.24, 12.183], [10.488, 8.053, 6.372], [6.395, 3.799, 7.347], [3.976, 2.738, 11.915], [2.153, 3.563, 5.638], [5.33, 3.699, 9.794], [1.605, 9.959, 8.779], [3.72, 4.112, 12.757], [8.825, 5.439, 5.931], [1.308, 8.359, 8.9], [3.838, 4.085, 7.695], [0.51, 4.25, 10.569], [8.995, 8.319, 11.582], [0.274, 1.742, 5.928], [6.654, 2.445, 11.594], [1.684, 0.548, 14.272], [6.728, 1.001, 6.424], [0.624, 3.317, 6.172], [2.132, 9.759, 13.366], [7.768, 6.992, 9.669], [10.472, 5.413, 12.947], [6.477, 1.127, 8.052], [5.777, 0.205, 9.186], [4.936, 5.095, 12.406], [7.026, 10.265, 10.096], [5.454, 5.68, 14.973], [6.797, 8.0, 7.442], [0.176, 3.297, 9.284], [1.538, 8.068, 5.854], [9.853, 0.628, 8.122], [2.889, 5.972, 6.182], [6.051, 10.086, 6.001], [10.404, 8.984, 11.302], [1.12, 1.961, 9.56], [4.785, 4.361, 5.278], [3.429, 9.899, 12.422], [9.12, 2.902, 9.384], [5.171, 2.511, 10.873], [0.52, 0.53, 9.228], [9.567, 6.902, 5.634], [0.228, 4.325, 15.408], [5.375, 7.189, 15.586], [7.672, 7.425, 11.222], [9.976, 4.324, 5.602], [4.895, 9.647, 8.322], [7.15, 6.618, 8.235], [6.222, 2.207, 5.441], [10.149, 10.403, 10.475], [0.939, 8.067, 10.445], [7.487, 4.775, 5.169], [0.604, 3.731, 7.726], [3.409, 4.463, 6.161], [5.507, 8.925, 7.004], [6.265, 3.812, 5.727], [9.976, 5.47, 14.486], [0.66, 9.502, 12.629], [0.049, 7.833, 8.023], [3.382, 2.304, 16.579], [2.859, 7.511, 6.622], [2.358, 4.802, 12.284], [9.984, 9.557, 6.023], [6.255, 0.547, 13.344], [9.77, 0.587, 6.515], [8.646, 3.811, 21.528], [1.653, 9.062, 21.535], [6.897, 10.476, 22.013], [3.397, 1.416, 23.542], [3.387, 2.554, 19.609], [3.483, 1.088, 18.234], [1.658, 3.614, 19.444], [5.148, 2.563, 23.116], [9.092, 4.801, 17.6], [2.061, 10.134, 17.743], [3.402, 9.107, 23.493], [10.302, 0.654, 17.68], [6.684, 7.634, 19.21], [1.65, 6.34, 21.725], [6.899, 6.667, 23.538], [0.108, 4.929, 19.899], [6.898, 5.226, 22.012], [1.649, 3.812, 21.531], [6.032, 1.471, 16.078], [5.152, 3.809, 21.529], [3.398, 10.475, 22.017], [8.28, 2.065, 14.62], [8.648, 9.06, 21.532], [7.249, 5.695, 17.862], [-0.1, 6.666, 23.54], [5.147, 1.089, 21.728], [6.899, 1.417, 23.538], [1.748, 4.892, 17.853], [8.926, 3.314, 16.111], [8.762, 9.68, 14.521], [8.648, 2.564, 23.113], [3.4, 3.858, 23.487], [3.51, 7.735, 19.373], [1.651, 7.811, 23.118], [1.649, 1.09, 21.727], [-0.102, 1.418, 23.54], [3.4, 6.665, 23.538], [0.742, 2.85, 13.04], [8.618, 1.851, 17.651], [5.599, 2.129, 18.611], [-0.101, 10.477, 22.016], [3.399, 5.226, 22.012], [8.535, 8.678, 19.397], [6.808, 7.279, 16.395], [5.086, 3.818, 19.467], [3.311, 6.186, 18.088], [3.579, 3.661, 14.347], [3.349, 10.252, 19.934], [1.098, 1.974, 18.525], [5.149, 7.812, 23.114], [1.649, 2.563, 23.116], [-0.102, 9.108, 23.491], [5.191, 8.938, 19.469], [6.92, 10.202, 19.834], [6.778, 4.936, 19.69], [8.648, 1.087, 21.725], [1.634, 8.881, 19.422], [5.147, 9.06, 21.529], [6.82, 0.811, 17.743], [8.8, 7.2, 17.937], [5.149, 6.338, 21.723], [-0.14, 10.179, 19.595], [6.896, 9.109, 23.488], [6.258, 3.152, 13.921], [6.899, 3.86, 23.49], [-0.027, 9.401, 16.58], [-0.104, 3.859, 23.487], [-0.102, 5.227, 22.013], [8.649, 7.812, 23.116], [8.65, 6.339, 21.726], [8.256, 9.756, 17.641], [0.002, 6.102, 18.325], [6.63, 5.116, 13.423], [1.794, 2.686, 15.01], [6.976, 3.997, 16.648], [3.394, 5.06, 19.873], [-0.046, 7.667, 19.712], [5.212, 3.224, 15.845], [5.353, 9.428, 12.818], [4.896, 4.921, 17.698], [2.427, 8.474, 14.299], [5.425, 8.313, 14.436], [0.064, 1.78, 15.938], [9.975, 0.826, 13.945], [1.576, 7.419, 17.769], [8.256, 1.381, 10.386], [8.439, 4.891, 14.612], [4.811, 1.117, 10.116], [6.309, 8.203, 11.618], [1.91, 8.717, 16.165], [8.774, 8.437, 15.926], [8.624, 1.348, 12.41], [5.014, 10.151, 17.871], [4.057, 7.349, 16.542]]}, "run_times": ["melt and quench of 2 cells with the learned potential PET-MAD, 64 runs (166 atoms): 2,356 to 4,833 s each on 4 vCPUs (AMD EPYC, Intel Xeon).", "r²SCAN relaxation, 128 runs (166 atoms): 92 to 1,070 s each on 16 vCPUs (AMD EPYC, Intel Xeon).", "HSE06 single point, 4 runs (166 atoms): 469 to 972 s each on 16 vCPUs (AMD EPYC, Intel Xeon)."]}